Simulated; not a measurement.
{"formula": "BaHgSnS4", "space_group": "Ama2", "property": "dielectric response", "method": {"name": "r²SCAN perturbation theory for the field, and r²SCAN+rVV10 finite displacements for the vibrations, at 0 K", "program": "dft", "known_error": "In our tests against measurements, in r²SCAN, electronic permittivities of main-group and closed-shell compounds were typically 4% too high (65 crystals)."}, "notes": ["The indices and the reflectance, at normal incidence, hold well below the gap and above the vibrations, and the polarisability is by Clausius and Mossotti's relation. A single permittivity is a mean over directions, and the single index and the reflectance follow from the mean electronic permittivity. The principal indices are listed lowest first, and the birefringence is their spread.", "Tensors have x along a and y in the plane of a and b, and a Born tensor is that of the atom at its site's listed position, with a row for each direction of the field. An element's sites are numbered in the structure's order.", "The listed frequencies are harmonic, at Γ and transverse, with each degenerate set given once. Stability away from Γ wasn't calculated.", "The values leave out spin–orbit coupling.", "The remaining notes are on the crystal's structure and ground state.", "A measured crystal that otherwise matches it is reported with a distortion to a lower symmetry, which the calculated one lacks.", "The gap in r²SCAN+rVV10 is typically 20 to 30% too narrow, by our tests."], "caution": "Some of these results are doubtful; see the notes after them.", "values": {"static_permittivity": null, "electronic_permittivity": 5.37, "ionic_permittivity": null, "refractive_index": 2.32, "principal_refractive_indices": [2.167, 2.279, 2.491], "birefringence": 0.324, "reflectance_below_the_gap": 0.158, "electronic_polarisability_Å3_per_formula_unit": 27.6, "static_permittivity_tensor": null, "electronic_permittivity_tensor": [[4.7, 0, 0], [0, 5.2, 0], [0, 0, 6.21]], "born_charges_e": [{"site": "Ba", "mean": 2.7, "tensor": [[3.02, 0.11, 0], [0.24, 2.77, 0], [0, 0, 2.3]]}, {"site": "Hg", "mean": 2.3, "tensor": [[1.77, 0, 0], [0, 2.25, 0.21], [0, -0.44, 2.87]]}, {"site": "Sn", "mean": 3.08, "tensor": [[2.3, 0, 0], [0, 3.18, -0.75], [0, 0.21, 3.75]]}, {"site": "S1", "mean": -2.02, "tensor": [[-1.6, 0, 0], [0, -1.95, -0.09], [0, -0.36, -2.5]]}, {"site": "S2", "mean": -2.1, "tensor": [[-1.48, 0, 0], [0, -2.72, 0.37], [0, 0.31, -2.11]]}, {"site": "S3", "mean": -1.98, "tensor": [[-2.0, 0.18, -0.04], [0.13, -1.77, -0.03], [0.27, -0.09, -2.16]]}], "infrared_active_frequencies_cm-1": [5, 32, 43, 45, 58, 68, 74, 88, 91, 107, 120, 127, 151, 157, 158, 167, 176, 184, 184, 196, 216, 222, 290, 290, 319, 320, 334, 340, 342, 381, 383], "permittivity_that_each_adds": null, "other_optical_frequencies_cm-1": [16, 48, 65, 159, 161, 180, 198, 347], "highest_polar_longitudinal_frequency_cm-1": 394}, "structure": {"cell": {"a": 10.829, "b": 10.831, "c": 6.663}, "sites": [["Ba", "4a", 0, 0, 0], ["Hg", "4b", 0.25, 0.1749, 0.45], ["Sn", "4b", 0.25, 0.2875, 0.9853], ["S", "4b", 0.25, 0.0959, 0.7913], ["S", "4b", 0.25, 0.4477, 0.747], ["S", "8c", 0.079, 0.2658, 0.2151]], "relaxed_in": "r²SCAN+rVV10", "starting_structure": "a calculated one from the Materials Project"}, "ground_state": {"method": "r²SCAN+rVV10", "program": "dft", "energy_above_hull_meV_per_atom": 4, "magnetic_order": "none"}, "notes_on_the_results": {"notes": ["The static permittivity is too unsure to count as a result. A polar vibration, at 5 cm⁻¹, is too near zero to tell whether the crystal would distort, since for such a vibration a real frequency under 20 cm⁻¹ can't be told from an imaginary one. As calculated, the static permittivity would be 92.8 along a, 12.8 along b and 10.9 along c, with a mean of 38.8. The polar vibrations' mean frequency, weighted by what each adds and taken over inverse squares, is only roughly 5 cm⁻¹.", "The lowest optical vibration's kinetic energy is 62% Hg and 19% Sn, and the highest one's 80% S and 20% Sn.", "The stiffness against its softest strain is too small, or too uncertain, to tell whether the structure is mechanically stable."]}, "run_times": {"this_property": ["r²SCAN+rVV10 finite-difference Γ-point phonons with their ground state (14 atoms, 48 k-points): 2.0 min on 16 vCPUs (AMD EPYC).", "r²SCAN DFPT permittivity and Born charges with their ground state (14 atoms, 48 k-points, further k-points of its own for the field's response): 34 s on 16 vCPUs (AMD EPYC).", "Together these used 41 vCPU-minutes."]}}